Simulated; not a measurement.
{"conductor": "CuAl2 (θ phase)", "boundary": "(112)[1-10] symmetric tilt boundary", "disorientation_deg": 59, "guest": "Mo in place of Al", "series": ["The resistance that guests add to the (112)[1-10] symmetric tilt boundary of CuAl2 (θ phase)", "The resistance that Mo adds to conductors' grain boundaries"], "method": "Landauer transmission at zero bias between two semi-infinite perfect crystals, from plane-wave PAW DFT in our DFT code, in r²SCAN, PBEsol and LAK (the meta-GGA of Lebeda, Aschebrock and Kümmel), all on one structure. The junction's potential comes from a slab of 275 atoms, with about 15 Å or more of each crystal, k-points that span 38 Å or more, a Gaussian smearing of 0.1 eV and no search for lower electronic states. Each crystal's potential comes from a bulk run of its own. The plane waves fade out smoothly around 450 eV in r²SCAN, 360 eV in PBEsol and 570 eV in LAK. The conductance per area, G, is averaged over the electrons' energies at 300 K, with the atoms at rest, and is summed over 391 inequivalent k-points in r²SCAN, which the program refined. With G₁ and G₂ the perfect crystals' ballistic conductances, the specific resistance is 1/G − (1/G₁ + 1/G₂)/2, a formula that takes the arriving electrons' directions to be randomised. 1 fΩ m² is 10⁻¹⁵ Ω m². Those sizes and methods are of the cell with 1.21 guests per nm². The clean boundary has the same cutoffs, in its own repeat.", "structure_found_by": "The clean boundary is flat, ordered and at 0 K. 14,672 trials on interatomic potentials, ranked by the learned potential PET-MAD, proposed its forms, at the crystal's own composition. r²SCAN relaxed the best in a periodic bicrystal, whose boundaries are about 12 Å apart, and this is the lowest that ended soundly, or the simplest that ties with it. It was then set between two perfect crystals at r²SCAN's lattice, which were held at the offset of that bicrystal's grains, and r²SCAN relaxed the 18 Å between them again, in a slab with about 7 Å or more of each. At 1.21 guests per nm², a learned potential proposed the guest's sites, r²SCAN relaxed 8 of them, and the lowest sound one was taken. Every cell was relaxed as a bicrystal with guests at one of its two boundaries, whose grains could part and slide, and then between perfect crystals as the clean one was. The guests are an ordered array, and not a random one. The dilute guest had no moment over 0.1 μB, so no cell has spin.", "tests": "On 15 ordered grain boundaries in 11 conductors, 25 Å of each crystal in the slab changed the resistance by at most 0.5%. Relaxing a region about 10 Å thicker around each of those boundaries changed its resistance by at most 2%. As a second code, SIESTA with TBtrans repeated 200 of our smaller ordered boundaries in PBEsol, on the same structures and by the same formula. Of those, 95 had a guest, and 183 were drawn at random. It gave no result on 2 more. Our DFT code's whole resistance differed from SIESTA's by a median 1.3%, and by at most 20%. In seven null tests, in which the guest was the host's own atom in a shaken supercell, the resistance came within 1.5% of the clean boundary's, and our margin for a real change is twice that. Without the refined run, what the guests add in the main method moved by a median 0.2% of the clean boundary's resistance, and by at most 3%, in 51 cells of 19 cases. A null test at copper's coherent twin was then 3.6% off, so without that run the margin is 7% at a boundary that reflects under a tenth.", "lab_check": "We found no usable measurement of what a known amount of an impurity adds to a boundary's resistance. On elemental metals' clean boundaries this method missed its lab check, as in earlier studies, since real polycrystals resisted up to several times as much.", "doubts": ["Some of these results are doubtful; see the notes after them."], "the_dilute_site": {"about": "In r²SCAN, PBEsol and RPBE, on r²SCAN's structures, scaled to each method's lattice, at a fixed length and at 0 K. A negative energy favours the boundary over the guest's lowest such site in the bulk. In 20 tests, twice the area moved such an energy by about 0.04 eV on average (3 to 6% of the mean size), and by 0.2 eV at most. The lab check above isn't of these energies.", "sort": "in place of Al", "distance_from_the_boundary's_plane_A": 0.79, "segregation_energy_eV": {"r²SCAN": -0.74, "PBEsol": -0.76, "RPBE": -0.7}}, "by_coverage": [{"guests_per_nm2": 1.21, "guests'_spacing_along_their_rows_and_between_those_A": [9.8, 8.5], "doubts": ["Some of these results are doubtful; see the notes after them."], "results": {"r²SCAN": {"specific_resistance_fOhm_m2": 0.899, "conductance_per_fOhm_m2": 0.5249, "perfect_crystal's_ballistic_conductance_per_fOhm_m2": 0.994, "percent_of_channels_reflected": 47.2, "program's_estimate_of_the_k_sum's_error_in_the_conductance_percent": 1.0}, "PBEsol": {"specific_resistance_fOhm_m2": 0.814, "conductance_per_fOhm_m2": 0.5596, "perfect_crystal's_ballistic_conductance_per_fOhm_m2": 1.03, "percent_of_channels_reflected": 45.5, "program's_estimate_of_the_k_sum's_error_in_the_conductance_percent": 0.8}, "LAK": {"specific_resistance_fOhm_m2": 0.93, "conductance_per_fOhm_m2": 0.5111, "perfect_crystal's_ballistic_conductance_per_fOhm_m2": 0.974, "percent_of_channels_reflected": 47.5, "program's_estimate_of_the_k_sum's_error_in_the_conductance_percent": 0.9}}, "clean_boundary's_specific_resistance_fOhm_m2": {"r²SCAN": 0.588, "PBEsol": 0.516, "LAK": 0.612}, "added_resistance_fOhm_m2": {"r²SCAN": 0.311, "PBEsol": 0.298, "LAK": 0.318}, "added_as_percent_of_the_clean": {"r²SCAN": 53, "PBEsol": 58, "LAK": 52}, "agreement": "All 3 methods with a value have it raise the resistance, by 52% to 58%.", "in_r²SCAN": {"guest's_neighbours_within_1.25_times_its_shortest_bonds_A": {"Al": [2.68, 2.71, 2.73, 2.74, 2.81, 2.84, 2.96, 3.07, 3.16, 3.18, 3.35], "Cu": [2.77, 2.77, 2.9, 2.94, 3.09]}, "widening_over_the_clean_boundary_A": -0.05, "grains'_slide_from_the_start_A": 0.08, "largest_change_in_a_distance_under_3.5_A_from_the_start_A": 0.04, "guest's_Bader_charge_e": "left out, as the program doubted its basins"}, "notes_on_the_results": {"doubts": ["In r²SCAN and PBEsol and LAK this cell or the clean one lacks the second, refined self-consistent run, so their difference is less sure.", "In the transmission's longer slab r²SCAN leaves a force of 0.12 eV/Å on a relaxed atom."]}}], "the_boundary": {"about": "In r²SCAN, for the clean boundary in the periodic bicrystal. A bond joins unlike atoms within 3.2 Å. An atom is disturbed if its neighbours lie, as a root mean square, over a tenth of the shortest bond from their places in either grain. So small an energy is sensitive to the k-points. ", "lattice_constants_A": [6.001, 6.001, 4.8], "energy_J_m2": 0.232, "excess_volume_A3_per_A2": 0.06, "repeat's_area_A2": 82.8, "the_boundary's_plane_is": "no mirror or glide plane", "disturbed_atoms_per_nm2": 41.1, "net_bonds_missing_per_nm2": -7.3, "shortest_distances_A": {"bicrystal": {"Al–Al": 2.61, "Al–Cu": 2.39, "Cu–Cu": 2.39}, "bulk": {"Al–Al": 2.7, "Al–Cu": 2.56, "Cu–Cu": 2.4}}}, "structure_at_1.21_guests_per_nm2": {"guest's_place_among_the_atoms_between_counted_from_0": 55, "repeat_in_the_plane_A": [[8.4873, 4.8752, 0.0], [0.0, 9.7504, 0.0]], "lower_crystal": {"fills_the_heights_below_A": 3.459, "vectors_A": [[0.0, 4.8752, 0.0], [-8.4873, 0.0, 0.0], [4.2436, -1.1814, 2.089]], "atoms_A": [["Cu", 3.226, -0.04, 5.881], ["Cu", 3.226, -1.221, 7.97], ["Al", 1.105, 3.574, 6.546], ["Al", 5.348, 0.04, 7.305], ["Al", 3.997, 2.398, 5.881], ["Al", 2.456, 1.216, 7.97]]}, "atoms_between_A": [["Cu", 3.232, 6.012, 3.79], ["Al", 2.461, 8.452, 3.786], ["Cu", 3.223, 10.895, 3.788], ["Al", 2.461, 3.58, 3.789], ["Cu", 7.477, 6.026, 3.778], ["Al", 8.244, 8.465, 3.773], ["Cu", 7.47, 10.9, 3.778], ["Al", 8.241, 13.336, 3.777], ["Al", 5.342, 9.641, 4.444], ["Al", 5.355, 4.761, 4.453], ["Al", 1.108, 1.243, 5.22], ["Al", 1.116, 6.11, 5.201], ["Cu", 7.478, 4.861, 5.864], ["Al", 6.711, 7.292, 5.86], ["Cu", 7.465, 9.741, 5.856], ["Al", 6.698, 12.179, 5.868], ["Cu", 3.224, 9.713, 5.879], ["Al", 3.988, 2.394, 5.893], ["Cu", 3.237, 4.832, 5.887], ["Al", 4.003, 7.275, 5.878], ["Al", 1.109, 8.462, 6.516], ["Al", 1.106, 3.604, 6.529], ["Al", 5.348, 4.932, 7.286], ["Al", 5.341, 9.818, 7.288], ["Al", 8.306, 11.057, 7.894], ["Cu", 7.484, 8.569, 7.927], ["Al", 8.289, 6.17, 7.94], ["Cu", 7.482, 13.421, 7.954], ["Al", 2.472, 6.101, 7.971], ["Cu", 3.233, 8.509, 7.981], ["Al", 2.459, 10.978, 7.983], ["Cu", 3.212, 3.654, 7.996], ["Al", 5.344, 7.269, 8.597], ["Al", 5.342, 12.169, 8.634], ["Al", 1.117, 8.711, 9.327], ["Al", 1.088, 3.82, 9.387], ["Al", 6.753, 5.013, 9.853], ["Al", 6.826, 9.973, 9.857], ["Al", 4.005, 9.765, 9.955], ["Cu", 7.402, 7.414, 10.089], ["Al", 3.852, 4.849, 10.087], ["Cu", 3.174, 7.302, 10.127], ["Cu", 3.212, 2.407, 10.133], ["Cu", 7.423, 12.356, 10.211], ["Al", 0.99, 6.191, 10.922], ["Al", 1.097, 1.494, 11.091], ["Al", 5.283, 11.68, 11.416], ["Al", 5.401, 6.636, 11.427], ["Cu", 5.776, 9.101, 11.796], ["Al", 0.225, 8.788, 11.89], ["Al", 8.289, 8.793, 11.897], ["Cu", 6.334, 4.22, 12.139], ["Cu", 3.121, 6.043, 12.286], ["Al", 3.296, 8.493, 12.294], ["Al", 3.058, 3.402, 12.361], ["Mo", 7.453, 11.191, 12.911], ["Al", 7.445, 6.233, 13.319], ["Cu", 1.037, 2.616, 13.617], ["Cu", 1.329, 7.564, 13.63], ["Al", 1.384, 5.104, 13.675], ["Cu", 5.145, 12.494, 13.72], ["Cu", 5.3, 7.544, 13.714], ["Al", 4.732, 10.091, 13.819], ["Al", 1.902, 10.088, 13.848], ["Al", 4.667, 5.141, 13.902], ["Al", 7.371, 8.952, 14.434], ["Al", 7.457, 13.462, 14.44], ["Al", 3.139, 2.617, 15.147], ["Al", 3.244, 7.455, 15.191], ["Al", 0.328, 6.364, 15.757], ["Cu", 1.06, 3.866, 15.81], ["Al", 6.118, 11.249, 15.798], ["Cu", 1.115, 8.75, 15.821], ["Al", 0.299, 1.441, 15.842], ["Cu", 5.311, 8.756, 15.858], ["Cu", 5.302, 3.868, 15.897], ["Al", 6.094, 6.347, 15.895], ["Al", 3.207, 10.034, 16.518], ["Al", 3.183, 5.144, 16.524], ["Al", 7.441, 8.668, 17.253], ["Al", 7.456, 13.576, 17.256], ["Cu", 1.056, 5.071, 17.9], ["Al", 1.822, 2.626, 17.894], ["Cu", 1.078, 9.933, 17.925], ["Al", 1.849, 7.5, 17.912], ["Al", 4.551, 7.505, 17.924], ["Cu", 5.331, 9.958, 17.917], ["Al", 4.522, 2.626, 17.938], ["Cu", 5.315, 5.059, 17.954], ["Al", 7.441, 11.213, 18.569], ["Al", 7.44, 6.329, 18.583], ["Al", 3.182, 4.982, 19.347], ["Al", 3.197, 9.861, 19.349], ["Cu", 5.318, 6.246, 20.007], ["Al", 6.09, 3.8, 20.017], ["Cu", 5.321, 11.116, 20.0], ["Al", 6.098, 8.68, 20.013], ["Cu", 1.07, 6.24, 19.994], ["Al", 0.301, 3.804, 20.006], ["Cu", 1.068, 1.368, 19.998], ["Al", 0.301, 8.674, 20.003], ["Al", 3.194, 2.608, 20.689], ["Al", 3.192, 7.487, 20.689]], "upper_crystal": {"fills_the_heights_above_A": 21.043, "vectors_A": [[0.0, -4.8752, 0.0], [8.4873, 0.0, 0.0], [-4.2436, 1.1814, 2.089]], "atoms_A": [["Cu", 5.317, 5.049, 17.91], ["Cu", 5.317, 6.23, 19.999], ["Al", 7.439, 1.435, 18.575], ["Al", 3.195, 4.969, 19.334], ["Al", 4.547, 2.611, 17.91], ["Al", 6.088, 3.792, 19.999]]}}, "notes_on_the_results": {"doubts": ["Its disturbed atoms lie in separate layers, or spread over more than 9 Å, so it may include a fault beside the named boundary, and its values are those of the whole.", "Few or none of the search's random starts led straight to this form, so a lower one may well exist."]}, "run_times": ["r²SCAN relaxation between two leads, in our DFT code (179 atoms): 13 s on one H200.", "r²SCAN relaxation of a bicrystal and its third vector, in our DFT code (138 atoms): 10 s on one H100.", "r²SCAN relaxation of a bicrystal and its third vector, in our DFT code (138 atoms): 86 s on 32 vCPUs (Intel Xeon).", "r²SCAN relaxation between two leads, in our DFT code (179 atoms): 15 s on one H100.", "r²SCAN transmission in our DFT code, 2 runs (275 atoms): 4,977 to 11,443 s each on 32 vCPUs (Intel Xeon).", "PBEsol transmission in our DFT code (275 atoms): 2,355 s on 32 vCPUs (AMD EPYC).", "LAK transmission in our DFT code (275 atoms): 15,693 s on 32 vCPUs (AMD EPYC).", "PBEsol transmission in our DFT code (275 atoms): 301 s on one H100.", "LAK transmission in our DFT code (275 atoms): 427 s on one H100."]}